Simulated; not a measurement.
{"formula": "SrNi2V2O8", "space_group": "R-3", "property": "lattice thermal conductivity", "of": {"temperature_K": 600}, "method": {"name": "the phonons' Boltzmann equation with three-phonon, four-phonon and isotope scattering but none by spins, and wave-like tunnelling between branches, on forces from r²SCAN+U", "program": "The DFT code, phono3py 4.13 and FourPhonon 1.3, with our own scripts for the force constants", "known_error": "In our tests near 300 K, some in PBEsol, crystals that were too anharmonic for this method or had imaginary modes came out at 0.3 to 4 times the measured value."}, "notes": ["The crystal is taken as perfectly ordered, and any mixing of its elements on one kind of site, as in a solid solution, would usually lower the conductivity, and greatly if their masses differ widely.", "The forces are those of the antiferromagnetic state that was calculated, at 0 K. Heat that the spins carry is left out, and so is their scattering of phonons. That scattering would lower the lattice's part, above all where the spins are disordered. In our test at 300 K, MnF₂, MnO and MnTe, and NiO and Fe₂O₃ with a U, came out at 0.7 to 1.4 times their measured conductivities, but Cr₂O₃ at 3.4 times.", "Wavevectors q are in the reciprocal axes of the conventional cell.", "The remaining notes are on the crystal's structure and ground state.", "In our tests on oxides of divalent Mn or Ni, the gap in r²SCAN with a U was mostly too narrow, by up to 1.8 eV.", "r²SCAN+U can choose the wrong magnetic order, or give one to a crystal that really has none."], "caution": "Some of these results are doubtful; see the notes after them.", "values": {"conductivity_W_per_m_K": null}, "structure": {"cell": {"a": 4.999, "c": 21.489}, "sites": [["Sr", "3a", 0, 0, 0], ["Ni", "6c", 0, 0, 0.1706], ["V", "6c", 0, 0, 0.4208], ["O", "6c", 0, 0, 0.3438], ["O", "18f", 0.0092, 0.3264, 0.1112]], "relaxed_in": "r²SCAN+U (U = 2.4 eV on Ni and 1 eV on V)", "starting_structure": "a calculated one from the Open Quantum Materials Database"}, "ground_state": {"method": "r²SCAN+U", "program": "dft", "energy_above_hull_meV_per_atom": 27, "magnetic_order": "antiferromagnetic"}, "notes_on_the_results": {"notes": ["The conductivity isn't settled, since at 600 K the calculated widths of its phonons are on average 9.3% of their frequencies, and we trust this perturbation theory only up to 8%. Without four-phonon scattering, whose calculated rates are unsure once they are so high, the mean width would be 5.9%. The fitted force constants give no imaginary phonon.", "The solution itself came to 1.25 W/(m K), as a mean over directions. That and the figures below may be far off, and count as no values. In our tests, crystals that were too anharmonic mostly came out at 0.4 to 0.9 times their measured conductivities, but CuI at 4 times. The force constants were fitted to the forces in 108 randomly displaced supercells, with Born charges found by perturbation theory with PBEsol+U, on the crystal as relaxed in that, with a U of 6.2 eV on Ni and 2.4 eV on V.", "By direction, the solution came to 1.39 W/(m K) in the plane of a and b, and 0.96 along c.", "The heat capacity is 3.18 MJ/(m³ K). In displacements as large as classical thermal motion's, the cubic forces are 22% of the harmonic ones. The strongest bonds set that figure, which says little of a loosely held atom. Over all the modes, most of which carry little heat, the phonons' widths are on average 9.3% of their frequencies, and would be 5.9% without four-phonon scattering. Four-phonon collisions make 28% of the scattering of those that carry the heat.", "Half of the heat is carried by phonons below 109 cm⁻¹, and nine tenths below 418, in a spectrum that reaches 972 and whose widest gap runs from 470 to 738. Half is carried by free paths of over 0.93 nm, in modes that hold 3.1% of the heat capacity. Half is carried by phonons that are faster than 2.2 km/s, and half by those that live longer than 0.45 ps. These medians follow whichever modes still carry the heat, so more scattering can raise them.", "By frequency, in steps of 100 cm⁻¹ from zero, the shares of the heat are 47, 23, 9, 9, 4, 0, 0, 2 and 1%, with 4% above 900. By branch, counted from the lowest at each wavevector, the first 6 carry 16, 17, 10, 2, 6 and 5%, and the other 33 together 44%.", "These are the 8 modes with the largest shares of the heat on this mesh of 729 wavevectors, each with its number of equivalent wavevectors, its frequency, speed and lifetime, and their joint share: branch 1 at q = (1/9, 0, 0), ×6, 25 cm⁻¹, 3.0 km/s, 5.8 ps, 3.6%; branch 2 at q = (1/9, 0, 0), ×6, 29 cm⁻¹, 3.3 km/s, 4.3 ps, 3.3%; branch 1 at q = (0, 1/9, 1/3), ×6, 28 cm⁻¹, 2.7 km/s, 8.2 ps, 3.3%; branch 3 at q = (0, 0, 1/3), ×2, 22 cm⁻¹, 4.3 km/s, 13 ps, 3.1%; branch 3 at q = (0, 1/9, 1/3), ×6, 59 cm⁻¹, 5.2 km/s, 1.9 ps, 2.9%; branch 2 at q = (0, 1/9, 1/3), ×6, 30 cm⁻¹, 2.9 km/s, 5.7 ps, 2.6%; branch 1 at q = (1/9, 0, 1/3), ×6, 29 cm⁻¹, 2.8 km/s, 3.9 ps, 1.7%; branch 2 at q = (1/9, 0, 1/3), ×6, 34 cm⁻¹, 3.3 km/s, 2.4 ps, 1.5%. The modes nearest Γ also stand for the longer waves that the mesh misses, so their shares, and those of the lowest frequencies, depend on the mesh. The four-phonon rates are sampled at random, so the lifetime and share of a mode that is scattered mostly that way can be far off.", "It would be 37% higher without four-phonon scattering, the same with one isotope of each element, and the same by relaxation times. Tunnelling between modes gives 47% of it, or 0.59 W/(m K), which is left out of the shares of the heat above. Our own correction for the longest sound waves, which phono3py's mesh samples poorly, gives 5% of the conductivity. In grains of 100 nm, whose walls scatter every phonon, it is 1.21 W/(m K), or 97% as much. That includes 0.59 W/(m K) of tunnelling, which was calculated again with the walls' scattering added to the modes' widths. Of the heat in those grains, tunnelling aside, half is carried below 117 cm⁻¹ and nine tenths below 425, and the lowest three branches carry 39%. With tunnelling, the conductivity within such a grain is 1.36 W/(m K) along a, 1.36 along b and 0.92 along c. Tunnelling isn't calculated again for the mean values without four-phonon scattering and with one isotope of each element, but is held at 0.59 W/(m K).", "By the fitted force constants, the lowest optical mode at Γ is 70 cm⁻¹, moving the atoms mostly perpendicular to c, with 77% of its kinetic energy on Sr and 13% on O; and the lowest mode of the waves that double the cell, at q = (0, 0, 3/2), is 57 cm⁻¹, moving the atoms mostly perpendicular to c, with 94% of its kinetic energy on Sr. A mode can be low because its atoms are heavy, so these shares needn't show which atom is held most loosely.", "At 600 K its phonons are strongly damped. Heat then also shifts their frequencies, which is left out, and can change the value by a third or more.", "A separate calculation of its harmonic spectrum, by frozen waves, found no imaginary mode at its own wavevectors.", "The remaining notes are on the crystal's structure and ground state.", "The crystal lies 27 meV per atom above another structure of this formula, a measured one (COD 2002120) in space group I4_1cd."]}, "run_times": {"this_property": ["Drawing of randomly displaced supercells: 2 s on 4 vCPUs (Intel Xeon).", "r²SCAN+U single point, 108 runs (spin-polarised): from 9 s (52 atoms, 2×2×2 k-mesh) to 51 s (65 atoms, 6 k-points) on 16 vCPUs, summing to 45 min.", "r²SCAN+U single point, 4 runs (39 atoms, 6 k-points, spin-polarised): 34 to 35 s each on 4 vCPUs (Intel Xeon), summing to 2.3 min.", "PBEsol+U single point, 2 runs (13 atoms, spin-polarised): 15 s (81 k-points) and 38 s (256 k-points) on 4 vCPUs (Intel Xeon).", "PBEsol+U relaxation (13 atoms, 81 k-points, spin-polarised, 7 steps): 12 s on 16 vCPUs (Intel Xeon).", "PBEsol+U single point with band energies, 2 runs (13 atoms, 256 k-points, spin-polarised): 18 s (bands at 39 k-points) and 20 s (bands at 80 k-points) on 16 vCPUs (Intel Xeon).", "PBEsol+U DFPT permittivity and Born charges with their ground state (13 atoms, 81 k-points, further k-points of its own for the field's response, spin-polarised): 40 s on 16 vCPUs (Intel Xeon).", "phono3py and FourPhonon, phonon Boltzmann transport with three-phonon scattering and randomly sampled four-phonon processes, after a fit of force constants to given forces (13 atoms, 729 three-phonon q-points): 4.9 min on 16 vCPUs (AMD EPYC).", "Together these used 14 vCPU-hours."]}}